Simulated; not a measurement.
{"formula": "Cs2AcScTe4", "space_group": "P2/m", "property": "refractive index and optical absorption", "method": {"name": "r²SCAN+rVV10 by independent particles, moved to HSE06's gap, without excitons, local fields, phonons or spin–orbit coupling", "program": "dft", "known_error": "In our tests on 54 crystals with direct gaps over 1.2 eV, it missed the refractive index measured below the gap by 3% on average, while Abbe numbers were about a quarter too high, and absorption near the edge was often only half the measured."}, "notes": ["If p, d or f levels of Te form a band edge, spin–orbit coupling mixes them, which can brighten a weak or forbidden transition, though not one that parity forbids, and can shrink the spread between polarisations.", "The onsets share the error of HSE06's gap. In our tests on 150 semiconductors to which it gave 1 to 4 eV, HSE06 missed the measured gap by 0.3 eV on average, and was up to about 1 eV too narrow in ionic ones.", "The remaining notes are on the crystal's structure and ground state.", "The gap in r²SCAN+rVV10 is typically 20 to 30% too narrow, by our tests.", "With spin–orbit coupling a gap in r²SCAN+rVV10 is usually too narrow, so it needn't be nearer the real one than the gap without."], "caution": "Some of these results are doubtful; see the notes after them.", "structure": {"cell": {"a": 8.004, "b": 4.592, "c": 9.242, "beta": 106.46}, "sites": [["Cs", "1a", 0, 0, 0], ["Cs", "1e", 0.5, 0.5, 0], ["Sc", "1f", 0, 0.5, 0.5], ["Ac", "1g", 0.5, 0, 0.5], ["Te", "2m", 0.2037, 0, 0.6859], ["Te", "2n", 0.239, 0.5, 0.302]], "relaxed_in": "r²SCAN+rVV10", "starting_structure": "a calculated one from the Alexandria database"}, "values": {"refractive_index_at_long_wavelengths": 2.47, "electronic_permittivity": 6.12, "refractive_index_at_589_nm": 2.86, "refractive_index_at_589_nm_by_polarisation": {"perpendicular to the ab plane": 2.65, "along b": 2.94, "along a": 2.97}, "birefringence_at_long_wavelengths": 0.142, "birefringence_at_589_nm": 0.32, "abbe_number": null, "onset_of_direct_absorption_at_1_per_μm_eV": 2.35, "onset_above_band_gap_eV": 0.44, "onset_of_direct_absorption_at_10_per_μm_eV": 2.58, "direct_absorption_at_589_nm_per_μm": 0.11, "efficiency_of_an_ideal_solar_cell_0.5_μm_thick_by_direct_absorption_percent": 13.6}, "ground_state": {"method": "r²SCAN+rVV10", "program": "dft", "energy_above_hull_meV_per_atom": 48, "magnetic_order": "none"}, "notes_on_the_results": {"notes": ["Every transition is moved up by 0.46 eV, which makes the least direct gap 1.91 eV, as in HSE06. That is also its band gap.", "The transition across r²SCAN+rVV10's least direct gap, at Γ, is weak: its Kane energy 2|p|²/m is 0.01 eV, as a mean over polarisations. The first transition at that point whose mean Kane energy is 1 eV or more lies 0.64 eV higher.", "Direct absorption that is under 1 per μm, but can still matter in a thick piece, begins at the least direct gap of 1.91 eV.", "Some polarisation reaches 1 per μm at 2.28 eV, and at 2.48 eV all of them do, a spread of 0.20 eV. The first polarisation lies along b and the last at 7° from c, 90° apart.", "Up to 9 eV, the mean ε₂, smoothed by 0.1 eV, has peaks of 7.1 at 2.9 eV, 5.7 at 3.8 eV, 5.8 at 5.0 eV and 8.1 at 6.3 eV.", "Light of 589 nm lies above the direct gap, so the index there is the real part of a complex one, which we haven't tested and which can change fast with the wavelength. The mean index rises by 0.7530 from 656 to 486 nm, for an Abbe number of 2.5, which doesn't count, since the crystal absorbs at or near those wavelengths.", "Sunlight (AM1.5G) offers 16.7 mA/cm² above the band gap of 1.91 eV, of which a film 500 nm thick on a mirror, with no reflection at its front, absorbs 9.3. With only the radiative loss of a perfect absorber with that gap, a film's efficiency would be 13.6%.", "Spin–orbit coupling, which is left out, narrows the least direct gap by 0.30 eV, and may move the onsets by as much. The absorption at 589 nm could then be much stronger."]}, "run_times": {"this_property": ["HSE06 single point with band energies (8 atoms, 50 k-points, bands at 7 k-points): 20 s on 32 vCPUs (Intel Xeon).", "r²SCAN+rVV10 single point with independent-particle optics, 2 runs (8 atoms, 48 k-points): 85 s (1 k-point for the optics, 32 empty bands) and 27 min (72 empty bands, k·p interpolation between the k-points) on 4 vCPUs (Intel Xeon).", "Together these used 2.1 vCPU-hours."]}}